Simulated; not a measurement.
{"series": "O replaced by 2 Br, on bare bixbyite Y₂O₃(111)", "what_changes": "the coverage", "about": "These values are gathered from the members' own records, and the series may have further members that aren't given here. A pair of members is compared in the methods that have both. The methods disagree on it if two put it in opposite orders, each by more than any stated margin, and it's otherwise too close to tell if one is within that margin. Signs are counted likewise. A percentage is null where the mean size is within the margin. Agreement between methods doesn't show that they're right.", "quantities": [{"quantity": "the mean energy of O(surface) + 2 HBr(g) → 2 Br(surface) + H₂O(g), in eV", "methods_and_checks": ["r²SCAN+rVV10, on the lowest structures that a search on learned potentials and DFT's relaxations found. A mean or a change counts from the starting surface. RPBE, rev-vdW-DF2 and HSE06 are single points on the r²SCAN+rVV10 structures and lattice, and of those only rev-vdW-DF2 has dispersion. The cell keeps the untreated lattice, so a modified layer can be strained. Energies have no zero-point, thermal or spin–orbit terms, and none is a barrier. These values haven't been checked against measurements."], "members": [{"member": "0.5 per nm², or 1 for each (1×1) cell of the unreconstructed face", "note": "The added atoms lie on the surface, and break none of its back bonds.", "r²SCAN+rVV10": -4.06, "RPBE": -2.99, "rev-vdW-DF2": -3.6, "HSE06": -3.73}, {"member": "1.5 per nm², or 3 for each (1×1) cell of the unreconstructed face", "note": "The added atoms lie on the surface, and break none of its back bonds.", "r²SCAN+rVV10": -3.87, "RPBE": -2.84, "rev-vdW-DF2": -3.45, "HSE06": -3.53}, {"member": "3.1 per nm², or 6 for each (1×1) cell of the unreconstructed face", "note": "Back bonds broken in the cell, besides those of the atoms that were exchanged: 2. Added atoms that lie beneath a neighbour: 0. New bonds among the surface's own atoms: 4 Y–O.", "r²SCAN+rVV10": -3.26, "RPBE": -2.1, "rev-vdW-DF2": -2.85, "HSE06": -2.86}, {"member": "4.6 per nm², or 9 for each (1×1) cell of the unreconstructed face", "note": "Back bonds broken in the cell, besides those of the atoms that were exchanged: 6. Added atoms that lie beneath a neighbour: 4. Atoms other than H, N, O, S and halogens that lie over 1.2 Å from the starting places that they best match: 1 Y (up to 3.2 Å; 1 lifted by over 1.5 Å, and at most 3.2). New bonds among the surface's own atoms: 8 Y–O.", "r²SCAN+rVV10": -2.61, "RPBE": -1.55, "rev-vdW-DF2": -2.26, "HSE06": -2.24}, {"member": "6.2 per nm², or 12 for each (1×1) cell of the unreconstructed face", "note": "Back bonds broken in the cell, besides those of the atoms that were exchanged: 5. Added atoms that lie beneath a neighbour: 9. Atoms other than H, N, O, S and halogens that lie over 1.2 Å from the starting places that they best match: 2 Y (up to 4.4 Å; 2 lifted by over 1.5 Å, and at most 4.0). New bonds among the surface's own atoms: 8 Y–O.", "r²SCAN+rVV10": -2.12, "RPBE": -1.15, "rev-vdW-DF2": -1.8, "HSE06": -1.78}], "agreement": {"margin": 0.03, "all methods": {"on_each_member's_sign": {"agree": 5, "disagree": 0}, "on_each_pair's_order": {"agree": 10, "disagree": 0}}, "RPBE against r²SCAN+rVV10": {"on_each_member's_sign": {"agree": 5, "disagree": 0}, "on_each_pair's_order": {"agree": 10, "disagree": 0}, "mean_difference": 1.06, "mean_absolute_difference_as_percent_of_the_mean_size": 33.2, "mean_absolute_difference_in_changes_between_members_as_percent_of_their_mean_size": 8.2}, "rev-vdW-DF2 against r²SCAN+rVV10": {"on_each_member's_sign": {"agree": 5, "disagree": 0}, "on_each_pair's_order": {"agree": 10, "disagree": 0}, "mean_difference": 0.392, "mean_absolute_difference_as_percent_of_the_mean_size": 12.3, "mean_absolute_difference_in_changes_between_members_as_percent_of_their_mean_size": 6.8}, "HSE06 against r²SCAN+rVV10": {"on_each_member's_sign": {"agree": 5, "disagree": 0}, "on_each_pair's_order": {"agree": 10, "disagree": 0}, "mean_difference": 0.356, "mean_absolute_difference_as_percent_of_the_mean_size": 11.2, "mean_absolute_difference_in_changes_between_members_as_percent_of_their_mean_size": 3.3}}}, {"quantity": "the rise of the vacuum level over the slab's inside, in eV", "methods_and_checks": [{"for": ["0.5 per nm², or 1 for each (1×1) cell of the unreconstructed face", "1.5 per nm², or 3 for each (1×1) cell of the unreconstructed face"], "about": "r²SCAN+rVV10, on the lowest structures that a search on learned potentials and DFT's relaxations found. A mean or a change counts from the starting surface. RPBE, rev-vdW-DF2 and HSE06 are single points on the r²SCAN+rVV10 structures and lattice, and of those only rev-vdW-DF2 has dispersion. The cell keeps the untreated lattice, so a modified layer can be strained. Energies have no zero-point, thermal or spin–orbit terms, and none is a barrier. These values haven't been checked against measurements."}, {"for": ["3.1 per nm², or 6 for each (1×1) cell of the unreconstructed face", "4.6 per nm², or 9 for each (1×1) cell of the unreconstructed face", "6.2 per nm², or 12 for each (1×1) cell of the unreconstructed face"], "about": "r²SCAN+rVV10, on the lowest structures that a search on learned potentials and DFT's relaxations found. A mean or a change counts from the starting surface. RPBE, rev-vdW-DF2 and HSE06 are single points on the r²SCAN+rVV10 structures and lattice, and of those only rev-vdW-DF2 has dispersion. The cell keeps the untreated lattice, so a modified layer can be strained. Energies have no zero-point, thermal or spin–orbit terms, and none is a barrier. These values haven't been checked against measurements. A rebuilt layer's shift of levels depends on the structure that its search ended in, which all the methods share. In 76 such layers a second search moved it by a mean 22% (0.24 eV) in r²SCAN+rVV10, and by up to 2 eV, with a change of sign. It moved 78 plain overlayers' shifts by a mean 4%, and seven of those by 0.05 to 0.5 eV."}], "members": [{"member": "0.5 per nm², or 1 for each (1×1) cell of the unreconstructed face", "r²SCAN+rVV10": 0.39, "RPBE": 0.38, "rev-vdW-DF2": 0.35, "HSE06": 0.4}, {"member": "1.5 per nm², or 3 for each (1×1) cell of the unreconstructed face", "r²SCAN+rVV10": 1.04, "RPBE": 1.03, "rev-vdW-DF2": 0.94, "HSE06": 1.06}, {"member": "3.1 per nm², or 6 for each (1×1) cell of the unreconstructed face", "r²SCAN+rVV10": 1.61, "RPBE": 1.56, "rev-vdW-DF2": 1.44, "HSE06": 1.63}, {"member": "4.6 per nm², or 9 for each (1×1) cell of the unreconstructed face", "r²SCAN+rVV10": 1.5, "RPBE": 1.47, "rev-vdW-DF2": 1.34, "HSE06": 1.51}, {"member": "6.2 per nm², or 12 for each (1×1) cell of the unreconstructed face", "r²SCAN+rVV10": 2.44, "RPBE": 2.36, "rev-vdW-DF2": 2.22, "HSE06": 2.48}], "agreement": {"margin": 0.03, "all methods": {"on_each_member's_sign": {"agree": 5, "disagree": 0}, "on_each_pair's_order": {"agree": 10, "disagree": 0}}, "RPBE against r²SCAN+rVV10": {"on_each_member's_sign": {"agree": 5, "disagree": 0}, "on_each_pair's_order": {"agree": 10, "disagree": 0}, "mean_difference": -0.036, "mean_absolute_difference_as_percent_of_the_mean_size": 2.6, "mean_absolute_difference_in_changes_between_members_as_percent_of_their_mean_size": 3.9}, "rev-vdW-DF2 against r²SCAN+rVV10": {"on_each_member's_sign": {"agree": 5, "disagree": 0}, "on_each_pair's_order": {"agree": 10, "disagree": 0}, "mean_difference": -0.138, "mean_absolute_difference_as_percent_of_the_mean_size": 9.9, "mean_absolute_difference_in_changes_between_members_as_percent_of_their_mean_size": 9.2}, "HSE06 against r²SCAN+rVV10": {"on_each_member's_sign": {"agree": 5, "disagree": 0}, "on_each_pair's_order": {"agree": 10, "disagree": 0}, "mean_difference": 0.02, "mean_absolute_difference_as_percent_of_the_mean_size": 1.4, "mean_absolute_difference_in_changes_between_members_as_percent_of_their_mean_size": 1.5}}}, {"quantity": "the mean energy of O(surface) + 2 HBr(g) → 2 Br(surface) + H₂O(g), with the RPA, in eV", "methods_and_checks": ["r²SCAN+rVV10, as for the other mean energy. The RPA is exact exchange and the random-phase approximation's correlation on PBEsol's orbitals, in the DFT code, as single points without spin on the r²SCAN+rVV10 structures, and rSE adds renormalised single excitations. The slabs have one shifted k-point, or 2×2 where that needed a large correction, and 10 Å or more of vacuum, and the response a cutoff of 200 eV, with the DFT code's own corrections for the mesh and that cutoff. A 2×2 mesh moved three such energies by at most 2%, and six with large corrections by 1 to 22% (about 0.02 eV at most). 400 eV moved three on Si(100) by about 1%. These values haven't been checked against measurements."], "members": [{"member": "0.5 per nm², or 1 for each (1×1) cell of the unreconstructed face", "note": "rSE may overbind on a metal with an empty d shell: against 13 measured adsorptions on TiO₂ it did so by a mean 29% (0.23 eV), where the plain RPA erred by 8%.", "r²SCAN+rVV10": -4.06, "RPA": -3.89, "RPA+rSE": -3.78}, {"member": "1.5 per nm², or 3 for each (1×1) cell of the unreconstructed face", "note": "rSE may overbind on a metal with an empty d shell: against 13 measured adsorptions on TiO₂ it did so by a mean 29% (0.23 eV), where the plain RPA erred by 8%.", "r²SCAN+rVV10": -3.87, "RPA": -3.71, "RPA+rSE": -3.61}, {"member": "3.1 per nm², or 6 for each (1×1) cell of the unreconstructed face", "note": "rSE may overbind on a metal with an empty d shell: against 13 measured adsorptions on TiO₂ it did so by a mean 29% (0.23 eV), where the plain RPA erred by 8%.", "r²SCAN+rVV10": -3.26, "RPA": -3.08, "RPA+rSE": -3.05}, {"member": "4.6 per nm², or 9 for each (1×1) cell of the unreconstructed face", "note": "rSE may overbind on a metal with an empty d shell: against 13 measured adsorptions on TiO₂ it did so by a mean 29% (0.23 eV), where the plain RPA erred by 8%.", "r²SCAN+rVV10": -2.61, "RPA": -2.44, "RPA+rSE": -2.43}, {"member": "6.2 per nm², or 12 for each (1×1) cell of the unreconstructed face", "note": "rSE may overbind on a metal with an empty d shell: against 13 measured adsorptions on TiO₂ it did so by a mean 29% (0.23 eV), where the plain RPA erred by 8%.", "r²SCAN+rVV10": -2.12, "RPA": -1.95, "RPA+rSE": -1.95}], "agreement": {"margin": 0.03, "all methods": {"on_each_member's_sign": {"agree": 5, "disagree": 0}, "on_each_pair's_order": {"agree": 10, "disagree": 0}}, "RPA against r²SCAN+rVV10": {"on_each_member's_sign": {"agree": 5, "disagree": 0}, "on_each_pair's_order": {"agree": 10, "disagree": 0}, "mean_difference": 0.17, "mean_absolute_difference_as_percent_of_the_mean_size": 5.3, "mean_absolute_difference_in_changes_between_members_as_percent_of_their_mean_size": 0.8}, "RPA+rSE against r²SCAN+rVV10": {"on_each_member's_sign": {"agree": 5, "disagree": 0}, "on_each_pair's_order": {"agree": 10, "disagree": 0}, "mean_difference": 0.22, "mean_absolute_difference_as_percent_of_the_mean_size": 6.9, "mean_absolute_difference_in_changes_between_members_as_percent_of_their_mean_size": 5.8}}}, {"quantity": "the energy to take off YBr₃(g), in eV", "methods_and_checks": ["r²SCAN+rVV10. Each value is one local removal from the lowest structure that a search found, with ligands from within 5 Å. What stays behind was only relaxed, so a value is an upper bound, and can jump by several eV between members with the atom that was within reach and how well its hole heals. All the methods share those structures, so their agreement doesn't make such a jump a trend in etching. None has been checked against a measurement. RPBE, rev-vdW-DF2 and HSE06 are single points on the r²SCAN+rVV10 structures and lattice, and of those only rev-vdW-DF2 has dispersion. The cell keeps the untreated lattice, so a modified layer can be strained. Energies have no zero-point, thermal or spin–orbit terms, and none is a barrier."], "members": [{"member": "1.5 per nm², or 3 for each (1×1) cell of the unreconstructed face", "note": "Bonds cut: 3 Y–O and 6 Y–Br. It had 3 of its 3 ligands already.", "r²SCAN+rVV10": 8.34, "RPBE": 5.24, "rev-vdW-DF2": 7.61, "HSE06": 6.93}, {"member": "3.1 per nm², or 6 for each (1×1) cell of the unreconstructed face", "note": "Bonds cut: 3 Y–O and 6 Y–Br. It had 3 of its 3 ligands already.", "r²SCAN+rVV10": 7.49, "RPBE": 4.17, "rev-vdW-DF2": 6.81, "HSE06": 5.93}, {"member": "4.6 per nm², or 9 for each (1×1) cell of the unreconstructed face", "note": "Bonds cut: 4 Y–Br. It had 3 of its 3 ligands already.", "r²SCAN+rVV10": 2.7, "RPBE": 0.7, "rev-vdW-DF2": 2.39, "HSE06": 1.7}, {"member": "6.2 per nm², or 12 for each (1×1) cell of the unreconstructed face", "note": "Bonds cut: 5 Y–Br. It had 3 of its 3 ligands already.", "r²SCAN+rVV10": 2.61, "RPBE": 1.08, "rev-vdW-DF2": 2.34, "HSE06": 1.75}], "agreement": {"margin": 0.03, "all methods": {"on_each_member's_sign": {"agree": 4, "disagree": 0}, "on_each_pair's_order": {"agree": 5, "disagree": 1}}, "RPBE against r²SCAN+rVV10": {"on_each_member's_sign": {"agree": 4, "disagree": 0}, "on_each_pair's_order": {"agree": 5, "disagree": 1}, "mean_difference": -2.49, "mean_absolute_difference_as_percent_of_the_mean_size": 47.1, "mean_absolute_difference_in_changes_between_members_as_percent_of_their_mean_size": 29.4}, "rev-vdW-DF2 against r²SCAN+rVV10": {"on_each_member's_sign": {"agree": 4, "disagree": 0}, "on_each_pair's_order": {"agree": 6, "disagree": 0}, "mean_difference": -0.498, "mean_absolute_difference_as_percent_of_the_mean_size": 9.4, "mean_absolute_difference_in_changes_between_members_as_percent_of_their_mean_size": 8.0}, "HSE06 against r²SCAN+rVV10": {"on_each_member's_sign": {"agree": 4, "disagree": 0}, "on_each_pair's_order": {"agree": 5, "disagree": 1}, "mean_difference": -1.21, "mean_absolute_difference_as_percent_of_the_mean_size": 22.8, "mean_absolute_difference_in_changes_between_members_as_percent_of_their_mean_size": 11.4}}}]}